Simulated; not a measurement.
{"formula": "BaIn2As2", "space_group": "P2_1/m", "property": "spin–orbit splittings at the band edges", "method": {"name": "r²SCAN with spin–orbit coupling", "program": "dft", "known_error": "In our tests on 11 semiconductors with no atom heavier than tellurium, r²SCAN's split-off energies were typically 5% under the measured ones (in Carrier and Wei, arXiv:cond-mat/0403409), while its gaps are usually too narrow, and its spin splittings have had only one test against measurement (Sakano et al., arXiv:1205.3005)."}, "notes": ["The bands, and so the gap, were made self-consistent with spin–orbit coupling, with no atom moved.", "The crystal has an inversion, which with time reversal keeps every level twofold, so no band's spins are split.", "Coordinates of k are in the reciprocal axes of the conventional cell."], "caution": "The crystal's structure or ground state is in some doubt; see the notes after the results.", "structure": {"cell": {"a": 10.168, "b": 4.316, "c": 13.358, "beta": 95.18}, "sites": [["Ba", "2e", 0.0525, 0.25, 0.3419], ["Ba", "2e", 0.6525, 0.25, 0.9075], ["In", "2e", 0.0484, 0.25, 0.9027], ["In", "2e", 0.2628, 0.25, 0.7818], ["In", "2e", 0.4596, 0.25, 0.3364], ["In", "2e", 0.6868, 0.25, 0.467], ["As", "2e", 0.1156, 0.25, 0.104], ["As", "2e", 0.1707, 0.25, 0.5857], ["As", "2e", 0.5854, 0.25, 0.1609], ["As", "2e", 0.7018, 0.25, 0.6679]], "relaxed_in": "r²SCAN+rVV10", "starting_structure": "a guess, made by putting other elements into another crystal's structure, and relaxing or resizing it with learned potentials"}, "values": {"r²SCAN_gap_without_the_coupling_eV": 0.42, "r²SCAN_gap_with_the_coupling_eV": 0.41, "valence_top_at": "near k = (0.44, 0, −0.54)", "conduction_bottom_at": "zone-boundary point k = (0.5, 0, −0.5)", "valence_spin_splitting_meV": 0, "valence_spin_splitting_coefficient_α_eV_Å": 0, "conduction_spin_splitting_meV": 0, "conduction_spin_splitting_coefficient_α_eV_Å": 0}, "ground_state": {"method": "r²SCAN+rVV10", "program": "dft", "energy_above_hull_meV_per_atom": 0, "magnetic_order": "none"}, "notes_on_the_results": {"notes": ["Without the coupling, neither edge is a threefold level that lies clear of the other bands, so no split-off energy is given.", "The remaining notes are on the crystal's structure and ground state.", "In r²SCAN+rVV10, a gap as narrow as this crystal's is often half the real one, or less."]}, "run_times": {"this_property": ["r²SCAN single point (20 atoms, 20 k-points): 35 s on 4 vCPUs (Intel Xeon).", "r²SCAN single point (20 atoms, 72 k-points): 45 s on 16 vCPUs (Intel Xeon).", "r²SCAN single point with band energies, 3 runs (20 atoms, 48 k-points): from 9 s (bands at 17 k-points) to 23 s (bands at 10 k-points) on 16 vCPUs, summing to 51 s.", "r²SCAN+SOC single point with band energies (20 atoms, 30 k-points, with a search for the band edges over many further k-points): 1.9 min on 16 vCPUs (Intel Xeon).", "Together these used 59 vCPU-minutes."]}}